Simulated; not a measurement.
{"formula": "Mg14NiFeO16", "space_group": "Pmmm", "property": "Bader charges", "method": {"name": "r²SCAN+U (U = 2.4 eV on Ni and 2.5 eV on Fe), with Bader's analysis of the density", "program": "our DFT code", "known_error": "In our tests on over 100 crystals, our DFT code's and VASP's mean charges of an element differed by 0.01 e in the median, and by about 0.3 e at most, in perchlorates, where our DFT code's match a calculation with all the electrons."}, "notes": ["Sites are numbered by element in the order of the structure's list, and are given only where an element's atoms differ by 0.05 e or more.", "A Bader charge is not an oxidation state: in a salt it's usually smaller, and in an alloy it also counts how the atoms share the space.", "Our own script averages the atoms' charges, and gives any maximum of the density on a bond between two like atoms of a non-metal or metalloid to those atoms.", "The remaining notes are on the crystal's structure and ground state.", "In our tests on oxides, the gap in r²SCAN with a U missed measured ones by 0.5 eV on average, and was about as often too wide as too narrow.", "r²SCAN+U can choose the wrong magnetic order, or give one to a crystal that really has none."], "caution": "The crystal's structure or ground state is in some doubt; see the notes after the results.", "structure": {"cell": {"a": 4.197, "b": 8.441, "c": 8.437}, "sites": [["Mg", "1a", 0, 0, 0], ["Mg", "1e", 0, 0.5, 0], ["Mg", "2o", 0.5, 0.2494, 0], ["Mg", "2p", 0.5, 0.2463, 0.5], ["Mg", "2s", 0.5, 0, 0.2509], ["Mg", "2t", 0.5, 0.5, 0.2477], ["Mg", "4u", 0, 0.2495, 0.2508], ["Ni", "1c", 0, 0, 0.5], ["Fe", "1g", 0, 0.5, 0.5], ["O", "1b", 0.5, 0, 0], ["O", "1d", 0.5, 0, 0.5], ["O", "1f", 0.5, 0.5, 0], ["O", "1h", 0.5, 0.5, 0.5], ["O", "2m", 0, 0.2491, 0], ["O", "2n", 0, 0.2452, 0.5], ["O", "2q", 0, 0, 0.2484], ["O", "2r", 0, 0.5, 0.2443], ["O", "4v", 0.5, 0.2502, 0.251]], "relaxed_in": "r²SCAN+U (U = 2.4 eV on Ni and 2.5 eV on Fe)", "starting_structure": "a calculated one from the Materials Project"}, "values": {"mean_charges_e": {"Mg": 1.74, "Ni": 1.24, "Fe": 1.39, "O": -1.69}, "charges_of_unlike_sites_e": {"O1": -1.74, "O2": -1.59, "O3": -1.74, "O4": -1.62, "O5": -1.74, "O6": -1.61, "O7": -1.67, "O8": -1.69, "O9": -1.74}, "mean_basin_volumes_Å3": {"Mg": 4.5, "Ni": 8.6, "Fe": 8.9, "O": 13.7}}, "ground_state": {"method": "r²SCAN+U", "program": "our DFT code", "energy_above_hull_meV_per_atom": 9, "magnetic_order": "antiferromagnetic"}, "notes_on_the_results": {"notes": ["The remaining notes are on the crystal's structure and ground state.", "The lowest calculated mixture of competing phases rests on the fitted energy of Ni, with which that metal's compounds are usually off by 0.1 eV for each of its atoms, and seldom by over 0.3. Alloys and other metal-rich compounds of Ni are left out in r²SCAN+U, and one of them might lower the mixture."]}, "run_times": {"this_property": ["Our DFT code, r²SCAN+U single point with Bader charges (64 atoms, 90 k-points, spin-polarised): 79 s on 16 vCPUs (AMD EPYC)."]}}